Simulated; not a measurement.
{"subject": "Diffusion of Cl in place of Al, with one Al vacancy, along the coincidence interface of Al3Sc(111) with Ru(0001)", "series": ["Vacancies, alone or with a guest, diffusing along the coincidence interface of Al3Sc(111) with Ru(0001), in which the moving element changes", "Diffusion of Cl in place of Al, with one Al vacancy, along interfaces of Al3Sc (L12), in which the liner or cap changes"], "method": "Plane-wave PAW r²SCAN, at a cutoff of 450 eV, with no spin–orbit coupling, zero-point energy, tunnelling or entropy. The periodic cell has 124 sites and one defect, 10.0 Å from its images. Its size is fixed, as are the atoms at its second interface, 14.1 Å away through the Al3Sc and 8.4 Å on the other side. The perfect crystal's cell has 108 sites, and meshes that are about as dense. A learned potential proposed the defect's forms and the hops between them, some of several atoms at once, from 4.5 Å into the Al3Sc, where heights are negative, to 1.0 Å beyond the interface. The guest wasn't tried on the sites of the Ru or inside that, where it may lie lower. An optimiser of ours then relaxed on r²SCAN's forces the forms that might be lowest, and the forms and saddles of the lowest routes, aiming at 0.03 eV/Å, on 4 k-points and with a Gaussian smearing of 0.25 eV. Those runs had no spin. It passed by those of the host's hops that the potential, corrected by the case's DFT results, put about 0.3 eV or more under their route's top. Hops in which atoms pass from site to site in a ring round the cell, or that take an antisite about half its width from the rest of the defect, were left out. Each relaxed hop was traced from end to end, in steps that move no atom by more than about 1 Å, so a short one may have no points but its ends and its top. No frequencies were calculated. Each energy is a single point on 27 k-points, with a search for lower electronic states, extrapolated from a smearing of 0.15 eV. There the program solves a few k-points and interpolates to the rest, and the search's trials take a coarser mesh. The other methods are such single points on r²SCAN's deciding structures, on 27 k-points, scaled to their own volume of Al3Sc: PBEsol (390 eV, lengths × 0.9961) and RPBE (390 eV, lengths × 1.0128). Lengths, charges and moments are r²SCAN's. A route is a chain of hops that carries Cl on without end, at least partly along the named direction, and its migration barrier is its highest point over that defect's lowest form. A guest and its vacancy or extra atom travel together, within about half the cell's width, so routes on which they part are left out. Of the host's atoms only Al was sent from site to site, so forms and routes with antisites weren't sought, though any that turned up count. They could raise or lower the barrier. Each migration barrier counts from the lowest state in its own cell, so where the interface binds the mover it can have a higher one than the crystal and still carry more.", "known_errors": "In random cases without a gap, a second search, twice as hard and on another potential, changed the easiest direction's value by 0.03 eV on average (2% of the mean value), and by over 0.1 eV in 4 of 32, and the other direction's by 0.02 eV on average (1% of the mean value), and by over 0.1 eV in 3 of 32. In tests, mostly of metals' grain boundaries, a new search in a cell of about twice the area changed the easiest direction's value by 0.15 eV on average (8% of the mean value), and by over 0.1 eV in 7 of 12, and the other direction's by 0.13 eV on average (6% of the mean value), and by over 0.1 eV in 3 of 11. One ordered boundary or interface at 0 K isn't a real one, which is more disordered and has many routes. ", "lab_check": "This sort missed its lab check, of activation energies along wires' interfaces. Differences between liners or caps were off by 0.39 eV, or 128% of their measured size. Real liners and caps are often amorphous, and ours are crystals.", "clean_interface": {"method": "r²SCAN", "surface_cells_of_wire_and_partner": [3, 13], "angle_between_their_shortest_lattice_vectors_deg": 16.1, "wire_strain_percent": 0, "partner_principal_strains_percent": [2.7, 2.7], "wire_thickness_A": 14.1, "partner_thickness_A": 8.5, "wire_atoms_in_a_full_layer": 12, "wire_atoms_added_at_the_interface": 0, "wires_outer_layers": [{"atoms": 12, "spacing_from_the_partners_first_layer_A": 2.17}], "pairs_across_the_interface": {"Al-Ru": {"shortest_A": 2.42, "within_3.2_A": {"pairs_per_nm2": 31.1, "mean_A": 2.71}}, "Sc-Ru": {"shortest_A": 2.45, "within_3.79_A": {"pairs_per_nm2": 15.0, "mean_A": 3.11}}}, "work_of_separation_J_m2": 3.97, "work_of_parting_one_layer_within_the_wire_J_m2": 2.54, "found_by": "learned potentials' searches over translations and the number of the wire's formula units, with the lowest forms relaxed in r²SCAN. The orientation and termination were chosen, and the interface was kept sharp."}, "doubts": ["Some of these results are doubtful; see the notes after them."], "in_the_perfect_crystal": [{"defect": "Cl in place of Al, with one Al vacancy", "searched": {"PET-MAD": {"starts": 30, "forms": 9, "paths": 36}, "r²SCAN": {"forms": 3, "paths": 2, "further_tops_looked_at": 4}}, "forms": [{"form": "A", "Cl": {"neighbours_A": {"Sc": [2.52, 2.53], "Al": [2.62, 2.63]}, "next_atom_beyond_those_A": 3.21, "Voronoi_volume_A3": 21.6, "from_the_nearest_Al_site_A": 1.38, "Bader_charge_e": -0.97}, "emptiest_Al_site_before_it_was_emptied": {"neighbours_A": {"Sc": [2.89, 2.89, 2.89, 2.89], "Al": [2.89, 2.89, 2.89, 2.89, 2.89, 2.89, 2.89, 2.89]}, "next_atom_beyond_those_A": 4.09, "Voronoi_volume_A3": 17.1}, "nearest_atom_to_that_site_now_A": 1.51, "Cl_to_that_A": 1.51, "over_the_lowest_form_eV": {"r²SCAN": 0.0}}, {"form": "B", "Cl": {"neighbours_A": {"Sc": [2.79, 2.81, 2.86, 2.88], "Al": [2.8, 2.82, 2.82, 2.83, 3.24, 3.25, 3.26, 3.26]}, "next_atom_beyond_those_A": 3.67, "Voronoi_volume_A3": 18.0, "from_the_nearest_Al_site_A": 0.37, "Bader_charge_e": -1.0}, "emptiest_Al_site_before_it_was_emptied": {"neighbours_A": {"Sc": [2.89, 2.89, 2.89, 2.89], "Al": [2.89, 2.89, 2.89, 2.89, 2.89, 2.89, 2.89, 2.89]}, "next_atom_beyond_those_A": 4.09, "Voronoi_volume_A3": 17.1}, "nearest_atom_to_that_site_now_A": 2.85, "Cl_to_that_A": 4.09, "over_the_lowest_form_eV": {"r²SCAN": 1.08}}], "main_hops": [{"hop": 1, "between_forms": ["B", "A"], "atoms_that_move_A": [["Al", 2.97], ["Cl", 1.66]], "Cl_at_the_top": {"neighbours_A": {"Al": [2.59, 2.79, 2.96, 3.16, 3.21], "Sc": [2.6, 2.75, 3.08]}, "next_atom_beyond_those_A": 3.28, "Voronoi_volume_A3": 19.3, "Bader_charge_e": -1.0}, "top_over_its_two_ends_eV": {"r²SCAN": [0.52, 1.6]}, "top_over_the_lowest_form_eV": {"r²SCAN": 1.6}}], "lowest_route_in_any_direction": {"hops_in_a_repeat": 5, "repeat_A": 4.09, "highest_hop": 1, "migration_barrier_eV": {"r²SCAN": 1.6, "PBEsol": 1.51, "RPBE": 1.41}}}], "at_the_interface": [{"defect": "Cl in place of Al, with one Al vacancy", "searched": {"PET-MAD": {"starts": 134, "forms": 96, "paths": 362}, "r²SCAN": {"forms": 17, "paths": 19, "further_tops_looked_at": 27}}, "forms": [{"form": "A", "Cl": {"height_A": -1.64, "neighbours_A": {"Sc": [2.54, 2.61, 2.82], "Al": [2.68, 3.06, 3.06], "Ru": [2.74]}, "next_atom_beyond_those_A": 3.22, "Voronoi_volume_A3": 19.3, "from_the_nearest_Al_site_A": 1.07, "Bader_charge_e": -0.93}, "emptiest_Al_site_before_it_was_emptied": {"height_A": -3.51, "neighbours_A": {"Al": [2.85, 2.88, 2.89, 2.89, 2.89, 2.91, 2.91, 3.06], "Sc": [2.87, 2.88, 2.89, 2.91]}, "next_atom_beyond_those_A": 4.07, "Voronoi_volume_A3": 17.3}, "nearest_atom_to_that_site_now_A": 2.3, "Cl_to_that_A": 2.3, "host_atoms_well_off_their_sites": 1, "over_the_lowest_form_eV": {"r²SCAN": 0.0}}, {"form": "B", "Cl": {"height_A": -3.26, "neighbours_A": {"Al": [2.43, 2.86], "Sc": [2.51, 2.57, 2.75]}, "next_atom_beyond_those_A": 3.23, "Voronoi_volume_A3": 18.9, "from_the_nearest_Al_site_A": 0.92, "Bader_charge_e": -1.05}, "emptiest_Al_site_before_it_was_emptied": {"height_A": -1.08, "neighbours_A": {"Ru": [2.45, 2.79, 2.88], "Al": [2.66, 2.89, 2.9, 2.91, 2.94, 3.12], "Sc": [2.89, 2.92, 3.08]}, "next_atom_beyond_those_A": 3.72, "Voronoi_volume_A3": 16.5}, "nearest_atom_to_that_site_now_A": 1.99, "Cl_to_that_A": 2.32, "host_atoms_well_off_their_sites": 1, "over_the_lowest_form_eV": {"r²SCAN": 0.63}}, {"form": "C", "Cl": {"height_A": -3.63, "neighbours_A": {"Sc": [2.53, 2.63, 2.85, 2.99], "Al": [2.89, 2.95, 2.99, 3.16]}, "next_atom_beyond_those_A": 3.35, "Voronoi_volume_A3": 20.3, "from_the_nearest_Al_site_A": 0.18, "Bader_charge_e": -0.94}, "emptiest_Al_site_before_it_was_emptied": {"height_A": -3.51, "neighbours_A": {"Al": [2.85, 2.88, 2.89, 2.89, 2.89, 2.91, 2.91, 3.06], "Sc": [2.87, 2.88, 2.89, 2.91]}, "next_atom_beyond_those_A": 4.07, "Voronoi_volume_A3": 17.3}, "nearest_atom_to_that_site_now_A": 2.62, "Cl_to_that_A": 2.8, "over_the_lowest_form_eV": {"r²SCAN": 0.86}}, {"form": "D", "Cl": {"height_A": -3.31, "neighbours_A": {"Sc": [2.51, 2.68, 2.82, 2.86], "Al": [2.65, 2.74]}, "next_atom_beyond_those_A": 3.16, "Voronoi_volume_A3": 18.4, "from_the_nearest_Al_site_A": 0.76, "Bader_charge_e": -1.03}, "emptiest_Al_site_before_it_was_emptied": {"height_A": -1.08, "neighbours_A": {"Ru": [2.45, 2.79, 2.88], "Al": [2.66, 2.89, 2.9, 2.91, 2.94, 3.12], "Sc": [2.89, 2.92, 3.08]}, "next_atom_beyond_those_A": 3.72, "Voronoi_volume_A3": 16.5}, "nearest_atom_to_that_site_now_A": 2.16, "Cl_to_that_A": 5.47, "host_atoms_well_off_their_sites": 3, "over_the_lowest_form_eV": {"r²SCAN": 1.12}}], "main_hops": [{"hop": 1, "between_forms": ["C", "B"], "atoms_that_move_A": [["Al", 2.89], ["Al", 2.39], ["Al", 2.36], ["Cl", 1.03]], "Cl_at_the_top": {"height_A": -3.61, "neighbours_A": {"Sc": [2.5, 2.72, 2.89, 2.89], "Al": [2.83, 2.93, 3.01, 3.14, 3.23]}, "next_atom_beyond_those_A": 3.65, "Voronoi_volume_A3": 19.4, "Bader_charge_e": -0.97}, "top_over_its_two_ends_eV": {"r²SCAN": [1.0, 1.24]}, "top_over_the_lowest_form_eV": {"r²SCAN": 1.86}}, {"hop": 2, "between_forms": ["B", "D"], "atoms_that_move_A": [["Al", 2.87], ["Al", 2.45]], "Al_at_the_top": {"height_A": -0.89, "neighbours_A": {"Ru": [2.44, 2.54, 2.91], "Al": [2.49, 2.83], "Sc": [2.64, 2.9]}, "next_atom_beyond_those_A": 3.17, "Voronoi_volume_A3": 17.8}, "top_over_its_two_ends_eV": {"r²SCAN": [1.32, 0.83]}, "top_over_the_lowest_form_eV": {"r²SCAN": 1.95}}, {"hop": 3, "between_forms": ["one that isn't listed", "one that isn't listed"], "atoms_that_move_A": [["Al", 2.92]], "Al_at_the_top": {"height_A": -2.2, "neighbours_A": {"Al": [2.58, 2.65, 2.8, 2.82, 3.01, 3.25], "Sc": [2.84, 2.88]}, "next_atom_beyond_those_A": 3.28, "Voronoi_volume_A3": 20.1}, "top_over_the_lowest_form_eV": {"r²SCAN": 1.95}}], "lowest_route_along_[10-1]": {"hops_in_a_repeat": 29, "repeat_A": {"[10-1]": 8.67, "[-12-1]": 5.01}, "highest_hop": 3, "migration_barrier_eV": {"r²SCAN": 1.95, "PBEsol": 1.8, "RPBE": 1.64}}, "lowest_route_along_[-12-1]": {"hops_in_a_repeat": 29, "repeat_A": {"[10-1]": 8.67, "[-12-1]": 5.01}, "highest_hop": 3, "migration_barrier_eV": {"r²SCAN": 1.95, "PBEsol": 1.8, "RPBE": 1.64}}}], "result": {"in the perfect crystal": {"migration_barrier_eV": {"r²SCAN": 1.6, "PBEsol": 1.51, "RPBE": 1.41}}, "along [10-1]": {"migration_barrier_eV": {"r²SCAN": 1.95, "PBEsol": 1.8, "RPBE": 1.64}}, "along [-12-1]": {"migration_barrier_eV": {"r²SCAN": 1.95, "PBEsol": 1.8, "RPBE": 1.64}}, "segregation_energy_eV_negative_if_bound": {"r²SCAN": -1.04, "PBEsol": -0.87, "RPBE": -0.75}, "easiest_top_over_the_lowest_state_in_the_perfect_crystal_eV": {"r²SCAN": 0.91, "PBEsol": 0.93, "RPBE": 0.89}, "easiest_direction_less_the_perfect_crystal_eV": {"r²SCAN": 0.35, "PBEsol": 0.29, "RPBE": 0.23}, "agreement": "The methods agree on the sign. In r²SCAN, PBEsol and RPBE the migration barrier is higher along the interface. They span 0.12 eV, or 34% of the largest.", "with_the_segregation_energy_counted": {"about": "That difference plus the segregation energy is the change in the activation energy of the flux that this defect carries, while it's dilute and in equilibrium with the perfect crystal. A strongly bound one soon fills its sites, and then gains less. Another defect may carry more.", "easiest_direction_less_the_perfect_crystal_eV": {"r²SCAN": -0.68, "PBEsol": -0.58, "RPBE": -0.52}, "agreement": "The methods agree on the sign. In r²SCAN, PBEsol and RPBE that flux has a lower activation energy along the interface. They span 0.16 eV, or 24% of the largest."}, "log10_rates": {"about": "The common logarithm of (kT/h) exp(−E/kT), per second, with that migration barrier as E. The prefactor is assumed, and entropies and correlation are left out, so it may be off by a few powers of ten. It's for a defect that is already there.", "at_100_C": {"easiest direction": {"r²SCAN": -13.4, "PBEsol": -11.4, "RPBE": -9.3, "spread": 4.1}, "perfect crystal": {"r²SCAN": -8.7, "PBEsol": -7.5, "RPBE": -6.2, "spread": 2.5}}, "at_400_C": {"easiest direction": {"r²SCAN": -1.5, "PBEsol": -0.3, "RPBE": 0.9, "spread": 2.4}, "perfect crystal": {"r²SCAN": 1.2, "PBEsol": 1.8, "RPBE": 2.6, "spread": 1.4}}}}, "structures": {"of": "Cl in place of Al, with one Al vacancy, at the interface, relaxed in r²SCAN", "cell_A": [[8.6688, 5.0049, 0.0], [-8.6688, 5.0049, 0.0], [0.0, 0.0, 22.5399]], "interface_at_z_A": 11.27, "symbols": "Sc Sc Sc Ru Ru Ru Ru Ru Ru Ru Ru Ru Ru Ru Ru Ru Al Al Al Al Al Al Al Al Al Sc Sc Sc Sc Sc Sc Sc Sc Sc Sc Sc Sc Sc Sc Sc Ru Ru Ru Ru Ru Ru Ru Ru Ru Ru Ru Ru Ru Ru Ru Ru Ru Ru Ru Ru Ru Ru Ru Ru Ru Ru Ru Ru Ru Ru Ru Ru Ru Ru Ru Ru Ru Ru Ru Al Al Al Al Al Al Al Al Al Al Al Al Al Al Al Al Al Al Al Al Al Al Al Al Al Al Al Al Al Al Al Al Al Al Al Al Al Al Al Al Al Al Al Cl", "lowest_form_A": [[7.65, 5.26, 20.9], [4.94, 0.14, 20.9], [2.06, 5.36, 20.9], [0.11, 9.89, 18.63], [6.02, 5.8, 18.59], [6.72, 3.17, 18.53], [3.34, 6.51, 18.59], [3.98, 3.91, 18.59], [4.71, 1.31, 18.63], [0.72, 7.21, 18.53], [1.17, 4.57, 18.63], [2.0, 1.92, 18.66], [2.73, -0.8, 18.59], [7.22, 0.38, 18.53], [7.95, -2.36, 18.59], [5.3, -1.54, 18.59], [0.63, 2.82, 20.7], [1.9, 0.29, 20.7], [6.41, -2.28, 20.7], [6.25, 2.61, 20.84], [7.94, 0.26, 20.84], [3.46, 2.65, 20.7], [3.43, 7.84, 20.7], [4.82, 5.2, 20.7], [0.46, 7.9, 20.84], [1.99, 8.5, 0.66], [7.76, -1.55, 0.66], [4.84, 3.47, 0.67], [4.85, 6.74, 3.04], [1.96, 1.74, 3.02], [7.73, 1.74, 3.05], [7.73, 4.98, 5.39], [4.84, -0.01, 5.41], [1.93, 4.98, 5.42], [1.93, 8.24, 7.76], [7.67, -1.76, 7.86], [4.83, 3.24, 7.81], [5.16, 6.22, 9.95], [1.78, 1.58, 10.1], [7.69, 1.36, 10.05], [7.59, -3.78, 12.37], [4.89, 7.12, 12.3], [5.48, 4.38, 12.4], [2.22, 7.77, 12.38], [2.9, 5.12, 12.34], [3.54, 2.37, 12.35], [8.16, 3.51, 12.37], [0.31, 5.83, 12.34], [0.92, 3.07, 12.44], [1.55, 0.35, 12.35], [6.22, 1.68, 12.32], [7.04, -1.07, 12.38], [4.3, -0.26, 12.32], [0.02, 0.04, 14.43], [6.01, 5.86, 14.43], [6.64, 3.15, 14.44], [3.36, 6.59, 14.44], [3.97, 3.89, 14.46], [4.67, 1.23, 14.44], [0.68, 7.35, 14.44], [1.34, 4.64, 14.45], [2.03, 1.92, 14.47], [2.71, -0.72, 14.45], [7.34, 0.46, 14.42], [8.01, -2.31, 14.45], [5.37, -1.47, 14.43], [7.59, -3.86, 16.52], [4.9, 6.97, 16.5], [5.54, 4.29, 16.51], [2.25, 7.72, 16.51], [2.85, 5.02, 16.52], [3.55, 2.35, 16.53], [8.25, 3.48, 16.48], [0.2, 5.78, 16.48], [0.88, 3.07, 16.52], [1.58, 0.4, 16.52], [6.22, 1.6, 16.49], [6.89, -1.14, 16.51], [4.24, -0.31, 16.52], [3.41, 0.97, 0.65], [4.87, -1.55, 0.66], [0.53, 0.98, 0.66], [0.53, 6.0, 0.69], [1.98, 3.48, 0.64], [6.34, 0.96, 0.69], [6.28, 5.98, 0.68], [7.73, 3.46, 0.67], [3.43, 5.99, 0.7], [6.31, -0.78, 3.06], [7.74, -3.27, 3.04], [3.41, -0.77, 3.02], [3.41, 4.23, 3.06], [4.85, 1.74, 3.04], [0.52, 4.24, 3.03], [0.52, 9.24, 3.02], [1.96, 6.75, 3.06], [6.28, 4.23, 3.05], [0.45, 2.49, 5.41], [1.96, -0.05, 5.34], [6.27, -2.53, 5.45], [6.27, 2.52, 5.43], [7.71, -0.03, 5.41], [3.38, 2.48, 5.43], [3.37, 7.49, 5.4], [4.84, 5.0, 5.44], [0.5, 7.49, 5.4], [3.39, 0.72, 7.8], [4.79, -1.77, 7.8], [0.61, 0.73, 7.57], [0.51, 5.74, 7.77], [1.92, 3.27, 7.81], [6.23, 0.73, 7.76], [7.73, 3.29, 7.81], [3.38, 5.73, 7.77], [5.92, -0.99, 10.24], [3.28, -1.16, 10.26], [3.53, 3.9, 10.28], [4.71, 1.42, 10.26], [0.46, 4.12, 10.33], [0.68, 8.86, 10.29], [2.02, 6.38, 10.25], [6.4, 3.64, 10.34], [7.68, -3.68, 9.63]], "top_of_the_easiest_route_A": [[7.65, 5.26, 20.9], [4.94, 0.14, 20.9], [2.06, 5.36, 20.9], [0.11, 9.89, 18.63], [6.02, 5.8, 18.59], [6.72, 3.17, 18.53], [3.34, 6.51, 18.59], [3.98, 3.91, 18.59], [4.71, 1.31, 18.63], [0.72, 7.21, 18.53], [1.17, 4.57, 18.63], [2.0, 1.92, 18.66], [2.73, -0.8, 18.59], [7.22, 0.38, 18.53], [7.95, -2.36, 18.59], [5.3, -1.54, 18.59], [0.63, 2.82, 20.7], [1.9, 0.29, 20.7], [6.41, -2.28, 20.7], [6.25, 2.61, 20.84], [7.94, 0.26, 20.84], [3.46, 2.65, 20.7], [3.43, 7.84, 20.7], [4.82, 5.2, 20.7], [0.46, 7.9, 20.84], [2.0, 8.7, 0.64], [7.79, -1.35, 0.64], [4.86, 3.67, 0.66], [4.89, 7.06, 3.02], [1.99, 2.07, 2.98], [7.77, 2.06, 3.02], [7.79, 5.42, 5.38], [4.86, 0.46, 5.52], [2.02, 5.45, 5.34], [2.02, 8.94, 7.7], [7.74, -1.17, 7.75], [4.92, 3.79, 7.77], [5.2, 7.27, 10.18], [2.36, 1.93, 9.96], [8.32, 2.12, 10.08], [7.52, -3.96, 12.27], [4.85, 6.82, 12.53], [5.53, 4.18, 12.38], [2.21, 7.55, 12.37], [2.8, 4.99, 12.42], [3.59, 2.29, 12.32], [8.19, 3.46, 12.31], [0.18, 5.71, 12.38], [0.9, 3.0, 12.32], [1.62, 0.35, 12.34], [6.28, 1.43, 12.38], [6.87, -1.31, 12.39], [4.33, -0.44, 12.3], [0.04, -0.04, 14.42], [6.03, 5.72, 14.49], [6.68, 3.04, 14.44], [3.3, 6.5, 14.51], [3.96, 3.81, 14.45], [4.64, 1.14, 14.43], [0.65, 7.28, 14.42], [1.29, 4.54, 14.46], [2.02, 1.88, 14.44], [2.7, -0.83, 14.4], [7.32, 0.3, 14.46], [8.02, -2.4, 14.44], [5.33, -1.57, 14.47], [7.6, -3.91, 16.52], [4.89, 6.9, 16.52], [5.54, 4.22, 16.52], [2.22, 7.68, 16.52], [2.83, 4.95, 16.53], [3.54, 2.3, 16.52], [8.25, 3.44, 16.48], [0.19, 5.73, 16.48], [0.87, 3.02, 16.53], [1.59, 0.36, 16.51], [6.2, 1.54, 16.48], [6.88, -1.21, 16.52], [4.22, -0.36, 16.52], [3.44, 1.16, 0.64], [4.89, -1.35, 0.69], [0.56, 1.18, 0.62], [0.55, 6.2, 0.66], [2.0, 3.66, 0.64], [6.34, 1.16, 0.68], [6.31, 6.18, 0.66], [7.75, 3.65, 0.68], [3.46, 6.2, 0.65], [6.33, -0.45, 3.04], [7.77, -2.94, 3.01], [3.45, -0.44, 3.03], [3.45, 4.56, 3.02], [4.88, 2.04, 3.04], [0.54, 4.56, 3.0], [0.55, 9.57, 3.0], [2.0, 7.08, 3.01], [6.31, 4.55, 3.04], [0.55, 2.96, 5.37], [1.96, 0.45, 5.29], [6.37, -2.06, 5.35], [6.32, 2.93, 5.42], [7.77, 0.41, 5.35], [3.44, 3.0, 5.36], [3.44, 7.96, 5.37], [4.91, 5.48, 5.42], [0.59, 7.95, 5.35], [4.9, -1.54, 7.7], [0.49, 1.39, 7.75], [0.6, 6.31, 7.58], [1.99, 3.89, 7.75], [6.57, 1.35, 7.84], [6.45, 6.25, 7.78], [7.85, 3.83, 7.77], [6.43, -0.14, 10.27], [8.07, -2.56, 10.28], [2.88, -1.07, 10.44], [3.86, 4.48, 10.32], [5.3, 2.36, 10.36], [1.04, 4.6, 10.32], [0.48, 9.85, 10.19], [2.7, 6.5, 9.07], [6.61, 4.72, 10.19], [3.77, 0.93, 8.05]]}, "notes_on_the_results": {"doubts": ["For Cl in place of Al, with one Al vacancy, at the interface: in this narrow cell it can travel through its periodic image, by a closed row of displaced atoms or by leaving a part of itself behind, which is no lone defect's route. Such forms, and the hops whose proposed paths do so, were set aside, though one such form lies 0.29 eV lower in r²SCAN, at the relaxations' settings. ", "For Cl in place of Al, with one Al vacancy, at the interface: in its lowest form the two sides have sheared by 0.4 Å, which one defect couldn't do to a wide interface, so its energy depends on the cell's coverage."]}, "run_times": ["search for forms and paths on the learned potential PET-MAD, 2 runs (123 atoms): 850 to 1,597 s each on 16 vCPUs (AMD EPYC).", "force constants on the learned potential PET-MAD, from which DFT's optimiser starts, 10 runs (123 atoms): 47 to 240 s each on 8 vCPUs (AMD EPYC, Intel Xeon).", "r²SCAN relaxations of forms, paths and saddles in the DFT code, 13 runs (123 atoms): 27 to 128 s each on one H100.", "search for forms and paths on the learned potential PET-MAD, 15 runs (107 to 123 atoms): 3 to 1,063 s each on 8 vCPUs (AMD EPYC, Intel Xeon).", "r²SCAN single point, with a search for lower electronic states, in the DFT code, 7 runs (123 atoms): 32 to 41 s each on one H100.", "PBEsol stresses of the perfect crystal, for its lattice, in the DFT code (4 atoms): 5 s on 16 vCPUs (AMD EPYC).", "PBEsol single point, with a search for lower electronic states, in the DFT code, 3 runs (123 atoms): 17 to 24 s each on one H100.", "RPBE stresses of the perfect crystal, for its lattice, in the DFT code (4 atoms): 5 s on 16 vCPUs (AMD EPYC).", "RPBE single point, with a search for lower electronic states, in the DFT code, 3 runs (123 atoms): 18 s each on one H100.", "r²SCAN single point, with a search for lower electronic states, in the DFT code (124 atoms): 32 s on one H200.", "PBEsol single point, with a search for lower electronic states, in the DFT code (124 atoms): 217 s on 16 vCPUs (Intel Xeon).", "RPBE single point, with a search for lower electronic states, in the DFT code (124 atoms): 314 s on 16 vCPUs (Intel Xeon 6975P-C).", "r²SCAN relaxations of forms, paths and saddles in the DFT code, 6 runs (107 atoms): 95 to 514 s each on 8 vCPUs (AMD EPYC 9755).", "r²SCAN single point, with a search for lower electronic states, in the DFT code, 4 runs (107 to 108 atoms): 308 to 474 s each on 8 vCPUs (AMD EPYC 9755, Intel Xeon).", "PBEsol single point, with a search for lower electronic states, in the DFT code, 3 runs (107 to 108 atoms): 114 to 125 s each on 8 vCPUs (AMD EPYC, AMD EPYC 9755).", "RPBE single point, with a search for lower electronic states, in the DFT code, 3 runs (107 to 108 atoms): 113 to 122 s each on 8 vCPUs (AMD EPYC, AMD EPYC 9755)."]}